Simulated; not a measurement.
{"formula": "C17H17ClN2O", "space_group": "P-1", "property": "spin–orbit splittings at the band edges", "method": {"name": "r²SCAN with spin–orbit coupling", "program": "dft", "known_error": "In our tests on 11 semiconductors with no atom heavier than tellurium, r²SCAN's split-off energies were typically 5% under the measured ones (in Carrier and Wei, arXiv:cond-mat/0403409), while its gaps are usually too narrow, and its spin splittings have had only one test against measurement (Sakano et al., arXiv:1205.3005)."}, "notes": ["The bands, and so the gap, were made self-consistent with spin–orbit coupling, with no atom moved.", "The crystal has an inversion, which with time reversal keeps every level twofold, so no band's spins are split.", "Coordinates of k are in the reciprocal axes of the conventional cell.", "The remaining notes are on the crystal's structure and ground state.", "In a crystal of molecules, the gap in r²SCAN+rVV10 was typically 35 to 45% narrower than by G₀W₀ in our tests."], "values": {"r²SCAN_gap_without_the_coupling_eV": 2.91, "r²SCAN_gap_with_the_coupling_eV": 2.91, "valence_top_at": "zone-boundary point k = (0.5, 0.5, 0)", "conduction_bottom_at": "Γ", "valence_spin_splitting_meV": 0, "valence_spin_splitting_coefficient_α_eV_Å": 0, "conduction_spin_splitting_meV": 0, "conduction_spin_splitting_coefficient_α_eV_Å": 0}, "structure": {"cell": {"a": 6.835, "b": 9.739, "c": 10.838, "alpha": 88.02, "beta": 85.48, "gamma": 86.29}, "sites": [["C", "2i", -0.0112, 0.3078, 0.154], ["C", "2i", -0.014, 0.4436, 0.1896], ["C", "2i", 0.0207, 0.2318, 0.9462], ["C", "2i", 0.0384, 0.8675, 0.3792], ["C", "2i", 0.0428, 0.1508, 0.7314], ["C", "2i", 0.0727, 0.805, 0.1641], ["C", "2i", 0.0847, 0.2043, 0.2227], ["C", "2i", 0.076, 0.475, 0.2947], ["C", "2i", 0.1765, 0.2371, 0.3266], ["C", "2i", 0.173, 0.373, 0.3646], ["C", "2i", 0.2406, 0.8385, 0.3835], ["C", "2i", 0.2771, 0.7786, 0.1695], ["C", "2i", 0.2772, 0.4104, 0.474], ["C", "2i", 0.3169, 0.7466, 0.9454], ["C", "2i", 0.352, 0.891, 0.8915], ["C", "2i", 0.3612, 0.7955, 0.2821], ["C", "2i", 0.4307, 0.6378, 0.8663], ["H", "2i", 0.0505, 0.0988, 0.5395], ["H", "2i", 0.0871, 0.4761, 0.8648], ["H", "2i", 0.0892, 0.0987, 0.1936], ["H", "2i", 0.0719, 0.5809, 0.3229], ["H", "2i", 0.1994, 0.1319, 0.7387], ["H", "2i", 0.2287, 0.5137, 0.5042], ["H", "2i", 0.2545, 0.156, 0.3779], ["H", "2i", 0.252, 0.3382, 0.5521], ["H", "2i", 0.2775, 0.9702, 0.9502], ["H", "2i", 0.2976, 0.9026, 0.7994], ["H", "2i", 0.3974, 0.6498, 0.7697], ["H", "2i", 0.3988, 0.5347, 0.9011], ["H", "2i", 0.4359, 0.4078, 0.4509], ["H", "2i", 0.4127, 0.3495, 0.1286], ["H", "2i", 0.5097, 0.9058, 0.8835], ["H", "2i", 0.517, 0.7717, 0.2888], ["H", "2i", 0.4651, 0.27, 0.9302], ["O", "2i", 0.2019, 0.2325, 0.9471], ["N", "2i", 0.1017, 0.7252, 0.9552], ["N", "2i", 0.3861, 0.729, 0.0692], ["Cl", "2i", 0.3423, 0.8574, 0.5236]], "relaxed_in": "r²SCAN+rVV10", "starting_structure": "a measured one from the Crystallography Open Database"}, "ground_state": {"method": "r²SCAN+rVV10", "program": "dft", "energy_above_hull_meV_per_atom": 184, "magnetic_order": "none"}, "notes_on_the_results": {"notes": ["Without the coupling, neither edge is a threefold level that lies clear of the other bands, so no split-off energy is given.", "The remaining notes are on the crystal's structure and ground state.", "Its volume ends 7% smaller than in the measured structure from which it began. The calculation leaves out thermal and zero-point expansion."]}, "run_times": {"this_property": ["r²SCAN single point, 2 runs (76 atoms): 16 s (18 k-points) and 27 s (60 k-points) on 16 vCPUs (Intel Xeon).", "r²SCAN single point with band energies, 2 runs (76 atoms, 18 k-points): 18 s (bands at 14 k-points) and 32 s (bands at 63 k-points) on 16 vCPUs (Intel Xeon).", "r²SCAN+SOC single point with band energies (76 atoms, 18 k-points, with a search for the band edges over many further k-points): 60 s on 16 vCPUs (Intel Xeon).", "Together these used 41 vCPU-minutes."]}}